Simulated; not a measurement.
{"formula": "La2Mg16Ag", "space_group": "R3m", "property": "orbital make-up of the electronic states", "method": {"name": "r²SCAN, with Löwdin's projections of the states", "program": "our DFT code", "known_error": "In our tests on 61 crystals, our DFT code and VASP agreed within 0.05 eV on a centre and 1 point on a share nine times in ten, but another choice of orbitals often changes a share by 10 to 60% of itself, and typically moves a centre by 0.1 eV, or by 0.3 for an early metal's d and 0.7 for a metal's p."}, "notes": ["Our DFT code projects the states on free atoms' orbitals, made orthogonal by Löwdin's method, and our own script averages over energy, so counts and shares are approximate.", "A shell's centre is the mean energy of the middle 80% of its filled states, over all its element's atoms, and its marks are the means around their 10% and 90% points. Its count includes its share of the bonds, so a formally empty shell has one too.", "Energies are from the Fermi level, and states are counted down to −12 eV, or −17 for La 5d. A shell may have gaps between its marks, so its centre is a mean and needn't be a level. Weight in a distant band can pull a mark far out, and the centre too.", "Densities of states are of both spins, and are converged to about 5%, except beside narrow peaks and in dips. Those at the Fermi level are averaged over about 0.1 eV, so beside a steep edge they take in its tail.", "The d shell of La is wide enough to take in part of the neighbours' states, so its weight in the filled states and at the Fermi level can be too high.", "The f shell of La is empty in the free atom, so its count is mixed in from other states, and its weight in the filled states and at the Fermi level depends much on the projection."], "caution": "Some of these results are doubtful; see the notes after them.", "structure": {"cell": {"a": 10.265, "c": 15.14}, "sites": [["La", "3a", 0, 0, 0], ["La", "3a", 0, 0, 0.3358], ["Mg", "3a", 0, 0, 0.5799], ["Mg", "9b", 0.1652, 0.8348, 0.1544], ["Mg", "9b", 0.1686, 0.8314, 0.848], ["Mg", "9b", 0.1715, 0.8285, 0.5013], ["Mg", "18c", 0.0004, 0.2978, 0.6684], ["Ag", "3a", 0, 0, 0.7714]], "relaxed_in": "r²SCAN", "starting_structure": "a calculated one from the Alexandria database"}, "values": {"filled_shells": {"La 5d": {"electrons_per_atom": 3.0, "centre_eV": -1.16, "lower_mark_eV": -3.3, "upper_mark_eV": -0.2}, "La 4f": {"electrons_per_atom": 0.1, "centre_eV": -0.82, "lower_mark_eV": -2.6, "upper_mark_eV": -0.1}, "Ag 4d": {"electrons_per_atom": 9.9, "centre_eV": -4.79, "lower_mark_eV": -5.0, "upper_mark_eV": -4.2}}, "states_at_the_fermi_level_per_eV_per_atom": 0.48, "mean_states_per_eV_per_atom_in_ranges_from_the_fermi_level": {"−1.5 to 0 eV": 0.52, "−0.3 to 0 eV": 0.51, "0 to 0.3 eV": 0.37, "0 to 1.5 eV": 0.53}, "shares_at_the_fermi_level_percent": {"La 5d": 32, "La 4f": 2, "the rest": 66}, "states_at_the_fermi_level_per_eV_per_atom_of_its_element": {"La 5d": 1.46, "La 4f": 0.11, "Ag 4d": 0.027}}, "ground_state": {"method": "r²SCAN", "program": "our DFT code", "energy_above_hull_meV_per_atom": 22, "magnetic_order": "none"}, "notes_on_the_results": {"notes": ["Within 1.5 eV of the Fermi level the density of states, per eV and atom and averaged over about 0.1 eV, is highest (1.55) at the upper end of that range. Within 1.5 eV of the Fermi level it is lowest (0.30) at +0.25 eV.", "The rest of the states lies in shells that aren't named, such as most elements' outer s, or in no orbital, as between the atoms. At the Fermi level it is so large that the named shells are a poor description. Most metals' empty p shells aren't projected on, so their neighbours' counts and shares take in part of that weight."]}, "run_times": {"this_property": ["Our DFT code, r²SCAN single point with density of states (19 atoms, 5×5×5 k-mesh, 9×9×9 k-mesh for the density of states): 65 s on 16 vCPUs (AMD EPYC)."]}}